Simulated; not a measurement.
{"formula": "Rb3AuGe4", "space_group": "Pmmn", "property": "phonon spectrum", "method": {"name": "harmonic phonons by finite displacements in r²SCAN", "program": "The DFT code for the forces and phonopy 4.13 for the interpolation, with our own scripts for the force constants and sums", "known_error": "In our tests of r²SCAN on insulators without moments, the highest optical frequency at Γ, without any longitudinal shift, was typically 1.3% from the measured one (91 crystals) and the entropy at 298 K 1.2% (62), with nine in ten within about 6 and 4%, but one soft polar mode was 30% too low."}, "notes": ["The force constants are from frozen waves at 8 distinct wavevectors, on a superlattice that is at least 12 Å across.", "The LO–TO splitting is from Born charges and ε∞ found by perturbation theory with r²SCAN.", "The sums over the modes are given whether or not the crystal survives to each temperature, and leave out anharmonicity and thermal expansion.", "An instability between the calculated wavevectors could be missed, as could a weak one to a uniform strain.", "The Debye temperature is that of a Debye spectrum with the same mean frequency, and can lie far from the usual one, which rests on the sound waves.", "The dispersion's lines are in the reciprocal axes of the conventional cell, and run from Γ up to the wave that doubles the primitive cell. A point with * is interpolated, which is least sure for the lowest branches, and can make a real mode imaginary. At ζ = 0 the longitudinal modes have their shift for that direction.", "Wavevectors q are in the reciprocal axes of the conventional cell.", "The values leave out spin–orbit coupling.", "The remaining notes are on the crystal's structure and ground state.", "In an intermetallic compound, boride, carbide or silicide of a transition metal, the gap in r²SCAN can be too wide as well as too narrow."], "values": {"has_imaginary_modes": false, "highest_frequency_cm-1": 264, "optical_frequencies_at_gamma_cm-1": [23, 27, 31, 35, 40, 41, 43, 44, 45, 56, 56, 57, 61, 61, 65, 68, 68, 70, 70, 71, 73, 81, 83, 83, 89, 96, 97, 117, 117, 125, 125, 125, 125, 168, 169, 196, 197, 202, 202, 203, 203, 205, 205, 264, 264], "frequencies_at_zone_boundary_cm-1": {"q = (0, 1/2, 0)": [16, 16, 17, 17, 28, 28, 41, 41, 41, 41, 43, 43, 54, 54, 61, 61, 62, 62, 67, 67, 70, 70, 72, 72, 82, 82, 86, 86, 105, 105, 117, 117, 125, 125, 125, 125, 168, 168, 196, 196, 202, 202, 203, 203, 205, 205, 264, 264], "q = (0, 0, 1/2)": [17, 26, 30, 32, 33, 39, 42, 43, 44, 47, 48, 56, 58, 59, 61, 61, 62, 64, 66, 71, 72, 72, 76, 77, 78, 82, 86, 88, 90, 91, 111, 115, 119, 119, 125, 126, 169, 169, 184, 185, 202, 202, 205, 205, 205, 205, 261, 262], "q = (1/2, 1/2, 0)": [21, 21, 26, 26, 33, 33, 43, 43, 46, 46, 49, 49, 56, 56, 60, 60, 63, 63, 67, 67, 67, 67, 76, 76, 79, 79, 90, 90, 91, 91, 120, 120, 124, 124, 125, 125, 170, 170, 196, 196, 202, 202, 204, 204, 205, 205, 264, 264], "q = (1/2, 0, 1/2)": [22, 22, 37, 37, 41, 41, 45, 45, 48, 48, 52, 52, 55, 55, 57, 57, 64, 64, 68, 68, 70, 70, 78, 78, 84, 84, 85, 85, 90, 90, 113, 113, 120, 120, 125, 125, 171, 171, 184, 184, 202, 202, 204, 204, 204, 204, 262, 262], "q = (1/2, 0, 0)": [23, 23, 28, 28, 30, 30, 44, 44, 44, 44, 54, 54, 55, 55, 60, 60, 60, 60, 64, 64, 71, 71, 76, 76, 78, 78, 91, 91, 91, 91, 121, 121, 124, 124, 125, 125, 170, 170, 196, 196, 202, 202, 204, 204, 205, 205, 264, 264], "q = (0, 1/2, 1/2)": [26, 26, 30, 30, 37, 37, 43, 43, 44, 44, 48, 48, 56, 56, 61, 61, 67, 67, 70, 70, 70, 70, 77, 77, 82, 82, 84, 84, 92, 92, 113, 113, 119, 119, 126, 126, 169, 169, 184, 184, 202, 202, 205, 205, 205, 205, 262, 262], "q = (1/2, 1/2, 1/2)": [27, 27, 38, 38, 42, 42, 42, 42, 49, 49, 50, 50, 52, 52, 56, 56, 68, 68, 70, 70, 71, 71, 77, 77, 78, 78, 88, 88, 90, 90, 113, 113, 119, 119, 125, 125, 171, 171, 184, 184, 202, 202, 204, 204, 204, 204, 262, 262]}, "dispersion_cm-1": {"(ζ, 0, 0)": {"ζ = 0": [0, 0, 0, 23, 27, 31, 35, 40, 42, 43, 44, 45, 56, 56, 57, 61, 61, 67, 68, 68, 70, 70, 71, 73, 83, 83, 89, 95, 96, 97, 117, 118, 125, 125, 125, 125, 168, 169, 196, 197, 202, 202, 203, 203, 205, 205, 264, 264], "ζ = 1/4*": [13, 16, 26, 27, 31, 33, 35, 38, 43, 44, 47, 49, 56, 56, 58, 60, 61, 63, 66, 66, 70, 70, 74, 74, 81, 81, 89, 93, 94, 95, 119, 120, 124, 125, 125, 125, 169, 169, 196, 197, 202, 202, 204, 204, 205, 205, 264, 264], "ζ = 1/2": [23, 23, 28, 28, 30, 30, 44, 44, 44, 44, 54, 54, 55, 55, 60, 60, 60, 60, 64, 64, 71, 71, 76, 76, 78, 78, 91, 91, 91, 91, 121, 121, 124, 124, 125, 125, 170, 170, 196, 196, 202, 202, 204, 204, 205, 205, 264, 264]}, "(0, ζ, 0)": {"ζ = 0": [0, 0, 0, 23, 27, 31, 40, 41, 42, 43, 44, 45, 56, 57, 57, 61, 61, 65, 68, 68, 70, 71, 71, 73, 81, 83, 83, 89, 97, 110, 117, 117, 125, 125, 125, 125, 168, 169, 196, 197, 202, 202, 203, 203, 205, 205, 264, 264], "ζ = 1/4*": [9, 9, 15, 21, 25, 32, 40, 41, 42, 43, 43, 44, 53, 57, 58, 60, 63, 63, 68, 68, 69, 71, 72, 72, 81, 83, 84, 88, 100, 108, 117, 117, 125, 125, 125, 125, 168, 169, 196, 197, 202, 202, 203, 203, 205, 205, 264, 264], "ζ = 1/2": [16, 16, 17, 17, 28, 28, 41, 41, 41, 41, 43, 43, 54, 54, 61, 61, 62, 62, 67, 67, 70, 70, 72, 72, 82, 82, 86, 86, 105, 105, 117, 117, 125, 125, 125, 125, 168, 168, 196, 196, 202, 202, 203, 203, 205, 205, 264, 264]}, "(0, 0, ζ)": {"ζ = 0": [0, 0, 0, 23, 27, 31, 35, 40, 41, 43, 44, 45, 56, 56, 57, 61, 64, 65, 68, 68, 70, 70, 71, 73, 81, 83, 83, 89, 96, 97, 117, 117, 125, 125, 125, 129, 168, 169, 196, 197, 202, 202, 203, 203, 205, 205, 264, 264], "ζ = 1/4*": [16, 17, 27, 28, 30, 40, 41, 42, 44, 47, 49, 53, 54, 58, 59, 63, 64, 65, 66, 67, 67, 69, 71, 71, 79, 80, 83, 87, 92, 94, 117, 118, 121, 124, 125, 125, 168, 169, 190, 190, 202, 202, 204, 204, 205, 205, 263, 263], "ζ = 1/2": [17, 26, 30, 32, 33, 39, 42, 43, 44, 47, 48, 56, 58, 59, 61, 61, 62, 64, 66, 71, 72, 72, 76, 77, 78, 82, 86, 88, 90, 91, 111, 115, 119, 119, 125, 126, 169, 169, 184, 185, 202, 202, 205, 205, 205, 205, 261, 262]}}, "density_of_states": {"bin_width_cm-1": 20, "percent_of_modes": [1, 11, 19, 21, 10, 6, 7, 0, 4, 4, 12, 0, 0, 4]}, "mean_frequency_cm-1": 103, "mean_frequency_by_element_cm-1": {"Rb": 63, "Au": 72, "Ge": 141}, "debye_temperature_of_the_mean_frequency_K": 198, "widest_gap_cm-1": 56, "branch_groups": [{"branches": 36, "range_cm-1": [0, 129], "kinetic_energy_percent": {"Rb": 50, "Ge": 34, "Au": 16}}, {"branches": 2, "range_cm-1": [168, 171], "kinetic_energy_percent": {"Ge": 99}}, {"branches": 8, "range_cm-1": [184, 205], "kinetic_energy_percent": {"Ge": 96}}, {"branches": 2, "range_cm-1": [261, 264], "kinetic_energy_percent": {"Ge": 100}}], "zero_point_energy_meV_per_atom": 19.2, "vibrational_free_energy_meV_per_atom": {"50 K": 17, "100 K": 8, "200 K": -25, "298 K": -69, "600 K": -249, "1000 K": -548}, "vibrational_entropy_J_per_K_mol_atoms": {"50 K": 11.1, "100 K": 23.2, "200 K": 38.5, "298 K": 48.0, "600 K": 65.2, "1000 K": 77.9}, "isochoric_heat_capacity_J_per_K_mol_atoms": {"50 K": 14.1, "100 K": 20.2, "200 K": 23.5, "298 K": 24.2, "600 K": 24.8, "1000 K": 24.9}, "isochoric_specific_heat_at_298_K_J_per_g_K": 0.261, "mean_on_site_force_constant_N_per_m": {"Rb": 23, "Au": 81, "Ge": 106}, "rms_displacement_along_one_axis_at_298_K_Å": {"Rb": 0.197, "Au": 0.139, "Ge": 0.148}, "rms_displacement_along_one_axis_at_0_K_Å": {"Rb": 0.061, "Au": 0.041, "Ge": 0.051}, "rms_displacement_by_axis_at_298_K_Å": {"Rb": {"a": 0.182, "b": 0.225, "c": 0.181}, "Au": {"a": 0.156, "b": 0.147, "c": 0.109}, "Ge": {"a": 0.163, "b": 0.158, "c": 0.119}}}, "structure": {"origin_choice": 2, "cell": {"a": 6.943, "b": 12.505, "c": 6.136}, "sites": [["Rb", "2a", 0.25, 0.25, 0.0705], ["Rb", "4e", 0.25, 0.0149, 0.6661], ["Au", "2b", 0.25, 0.75, 0.8096], ["Ge", "4e", 0.25, 0.6404, 0.1724], ["Ge", "4f", 0.5543, 0.25, 0.5576]], "relaxed_in": "r²SCAN", "starting_structure": "a measured one from the Crystallography Open Database"}, "ground_state": {"method": "r²SCAN", "program": "dft", "energy_above_hull_meV_per_atom": 0, "magnetic_order": "none"}, "notes_on_the_results": {"notes": ["The optical frequencies at Γ are without the shift of the longitudinal modes, which takes none above the highest.", "The zone's boundary is listed only where a wave doubles the cell. The softest mode there has 37% of its kinetic energy on Ge, 35% on Au and 28% on Rb, and moves the atoms mostly along a."]}, "run_times": {"this_property": ["r²SCAN single point (16 atoms, 64 k-points): 34 s on 4 vCPUs (AMD EPYC).", "r²SCAN single point, 66 runs: from 18 s (16 atoms, 64 k-points) to 56 s (32 atoms, 32 k-points) on 16 vCPUs, summing to 39 min.", "r²SCAN DFPT permittivity and Born charges with their ground state (16 atoms, 48 k-points, 168-point k-mesh for the density and further k-points of its own for the field's response): 2.6 min on 16 vCPUs (AMD EPYC).", "phonopy, phonon spectrum and thermal properties from given force constants (16 atoms): 3 s on 4 vCPUs (AMD EPYC).", "phonopy, phonon density of states from given force constants (16 atoms): 3 s on 4 vCPUs (AMD EPYC).", "phonopy, phonon dispersion from given force constants (16 atoms): 2 s on 4 vCPUs (AMD EPYC).", "Together these used 11 vCPU-hours."]}}